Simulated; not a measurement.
{"formula": "Ca3Rh2Sb3", "space_group": "Cmcm", "property": "plasma frequency and Fermi velocity", "method": {"name": "r²SCAN", "program": "The DFT code and BoltzTraP2 26.3.1", "known_error": "In our tests on 28 metals, its plasma frequencies missed the measured ones by 13% in the median and were mostly too high, most of all in the magnets Fe and FeSn, at 1.7 and 2.6 times the measured."}, "notes": ["BoltzTraP2 interpolated the bands from 274 irreducible k-points. The sums over the Fermi surface are at 300 K, without spin–orbit coupling. The plasma frequency is Drude's, unscreened. All electrons are taken to have one mean free path λ, which isn't calculated. Correlations that make electrons heavier are left out."], "structure": {"cell": {"a": 4.577, "b": 11.068, "c": 15.054}, "sites": [["Ca", "4c", 0, 0.1418, 0.25], ["Ca", "8f", 0, 0.4207, 0.1106], ["Rh", "8f", 0, 0.2922, 0.5991], ["Sb", "4c", 0, 0.8409, 0.25], ["Sb", "8f", 0, 0.1322, 0.0371]], "relaxed_in": "r²SCAN", "starting_structure": "a calculated one from the Open Quantum Materials Database"}, "values": {"plasma_frequency_eV": 3.01, "rms_fermi_velocity_1e5_m_per_s": 4.27, "resistivity_times_mean_free_path_1e-16_ohm_m2": 25.5, "lowest_plasma_frequency_eV": 2.33, "highest_plasma_frequency_eV": 4.01, "resistivity_times_mean_free_path_along_best_axis_1e-16_ohm_m2": 16.3, "resistivity_times_mean_free_path_along_worst_axis_1e-16_ohm_m2": 37.9}, "ground_state": {"method": "r²SCAN", "program": "dft", "energy_above_hull_meV_per_atom": 33, "magnetic_order": "none"}, "notes_on_the_results": {"notes": ["The plasma frequency is 4.01 eV along a, 2.38 along c and 2.33 along b, with a root mean square of 3.01. On their own k-mesh, these sums have 0.45 states per eV and atom at the Fermi level.", "The resistivity times λ is 16.3 × 10⁻¹⁶ Ω m² along a, 33.5 along c and 37.9 along b, with a harmonic mean of 25.5."]}, "run_times": {"this_property": ["r²SCAN single point with band energies, 5 runs (16 atoms, 180 k-points): from 16 s (bands at 50 k-points) to 63 s (bands at 320 k-points) on 16 vCPUs (AMD EPYC), summing to 3.5 min.", "BoltzTraP2, band interpolation and Boltzmann transport, 3 runs (16 atoms, 8 bands): from 3 s (50 irreducible k-points) to 4 s (274 irreducible k-points) on 4 vCPUs (AMD EPYC), summing to 10 s.", "Together these used 56 vCPU-minutes."]}}